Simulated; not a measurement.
{"title": "A matched pair for the selective deposition of HfO₂: HfCl₄, with ethanedithiol as the inhibitor, on W(110) and on SiO₂", "precursor": "HfCl₄ [hafnium tetrachloride]", "inhibitor": "ethanedithiol [1,2-ethanedithiol]", "series": ["Selective deposition: HfCl₄ [hafnium tetrachloride], after each inhibitor, on two surfaces. The first is bare W(110), and the second is amorphous SiO₂ with 4.1 OH per nm²"], "method": "Plane-wave PAW DFT, on periodic slabs. Learned potentials quenched any glass and proposed the poses and paths, and r²SCAN+rVV10 refined the lowest, so it gives the structures, bond lengths and charges. The other functionals' energies are single points on those structures, with hybrids only where the slab has a gap. A lower pose or path may exist, and only a few sorts of first reaction were searched. On a layer those were up to three sorts at what is left of the surface, and one attack on the inhibitor.", "known_errors": "Such calculations failed our test of whether they predict a measured selectivity. A kinetic rule, which we fixed beforehand, turned their energies into a call of growth on one surface, on the other, or with no selectivity. It was right for 22 of 50 published cases (44%), where always saying “no selectivity” is right for 25. Of the 25 selective cases it got 6 and had 3 backwards, and it called 9 of the other 25 selective. Where all the functionals agreed it was right for 19 of 38. On 24 further cases it got 11, as does that same guess. This tests the slabs, the energies and that rule together, and says nothing of any one energy's accuracy. The simpler comparisons of rates that are given here weren't tested themselves, and neither they nor the methods' agreement should be read as a forecast of whether or where a film grows. Each surface is one small, ideal patch, which is taken to stay as it is. A rate is that of the most reactive site that was found, however scarce, so a face with few such sites can seem as reactive as one with many. Steps, grain boundaries, dirt, later reactions, the precursor's decomposition in the gas and the growth of nuclei are left out, so a ratio of first steps' rates isn't a film's selectivity. This method's transition states missed our check against measurements: r²SCAN+rVV10 put 18 of 19, mostly of small molecules on silicon and metals, lower against the gas than experiments do, and was off by 0.38 eV on average (76% of their mean size, or 3.7 decades in a rate at 250 °C), and rev-vdW-DF2 by 0.30 eV (59%). A second check judged r²SCAN+rVV10's mean errors by pass marks that we fixed beforehand. Its measurements are mostly of small molecules, and its desorptions mostly of weakly bound ones, near 200 K. The 55 free-energy barriers to desorption from metals were 22% off, mostly too high, which passes, but is no better than guessing one value for all (rev-vdW-DF2 was 30% off, mostly too low, and misses). Without Au and Ag r²SCAN+rVV10's error is 32%, which would miss. The 31 on bare oxides and graphite were 18% off, which passes (rev-vdW-DF2 was 29% off, and misses). The 20 prefactors of desorption were 1.5 decades off, mostly too high, which only just passes, but is no better than guessing one value for all. The 16 free-energy barriers to a first reaction on metals were 26% off, mostly too low, which misses (rev-vdW-DF2 was 26% off, mostly too low, and misses). The 14 free-energy barriers to a layer's decomposition on metals were 51% off, mostly too high, which misses, and is no better than guessing one value for all (rev-vdW-DF2 was 50% off, and misses). The worst was four times too high, in a perfect layer that left its fragments no free site, and 3 more layers gave no value. The 10 chances that a precursor reacts at a collision were 4.2 decades off, too high in 8, which misses, and is no better than guessing one value for all (rev-vdW-DF2 was 4.0 decades off, too high in 8, and misses). About half of those references are our estimates from the dose that saturates a face, whereas the calculation is for its best site. The 12 chances that H₂ or CH₄ reacts at a collision with a metal were 1.6 decades off, too high in 12, which passes (rev-vdW-DF2 was 1.0 decades off, too high in 10, and passes). The 43 full layers' densities were 27% off, which misses. On metals the outcome was right for 42 of 43 molecules that react on heating, and 18 of 27 that leave whole, which misses. Another 5 of its slowest cases hadn't ended. No rate was checked for a precursor of Mo, Ru or Hf, on a native oxide, or for any precursor on a layer. The SiO₂ slab isn't in its lowest form. The values here count from the slab as it was prepared, unless they say otherwise.", "definitions": "Energies are electronic ones, in eV, with no zero-point term. A binding energy, a top and a reaction energy count from the surface and the molecule apart, and are negative where they lie lower. A reaction's top is its highest saddle, or what stands in for one, and its products may lie higher still. Its barrier is that top above the whole molecule's bound state, as it's given. No barrier was searched between that state and the gas or a path's start, so the desorption barrier is taken as the binding's size. A reaction's values are those of the site where its path was followed, and its product may lie lower at another. A table of the fastest reaction's rates takes each method's own fastest at each temperature. But on a layer each reaction's way in from the gas was followed too, and gives the top where it's the harder step. A layer's loss counts from the intact layer, with any co-reactant apart. It's that of one of the better-held molecules, so a weaker one may go sooner, and the last ones later. A method that has no value for it is given r²SCAN+rVV10's in the fates. Those and the uptakes are a freshly dosed layer's, before any co-reactant. A star marks what is bound to the surface, and ·H a molecule or ligand that has taken up a hydrogen.", "rates": {"about": "Rates are by transition-state theory, from each named method's energies on r²SCAN+rVV10's structures, with a value for each temperature. The spread is the range of the methods' logarithms. rev-vdW-DF2 and optB88-vdW are close kin, so their agreement shows little. Gases are ideal, with their translation, rigid rotation, symmetry number and spin. Calculated vibrations are r²SCAN+rVV10's harmonic ones, of the whole molecule and of the surface's light atoms that it engages. A small imaginary one counts as real, and any under 50 cm⁻¹ is raised to that. Vibrations from the clean face are r²SCAN+rVV10's harmonic ones for the same sort of state without the inhibitor, so they leave out any entropy that crowding takes. Estimated vibrations come from a rule of ours, which turns a gas's rigid motions into soft vibrations and is fitted to calculated ones, so their prefactors are only typical ones. On 919 calculated states, most of them outside that fit, it misses the free energy's thermal part by 12% on average (about 13-fold in a rate at 280 °C), and by far more with bulky ligands, so it's shifted to match a like calculated state where there is one. Every site is taken to cover 0.2 nm², to match the calculated one, to ignore its neighbours and to trap each molecule that strikes it while it's empty. Desorption follows from that by detailed balance. “At once” marks a constant over kT/h, about 10¹³ s⁻¹, where this theory fails and no spread is given. A reaction's rate is how fast an unreacted site is converted for good, if that were its only reaction. A product can fall back until its by-product leaves, or until a further step uses it up, which is assumed to take a second. Only the time that a site spends unreacted is counted, so a rate can exceed that step's. A reaction with no barrier, whose product lies below the bound molecule, is taken straight from the gas, with no wait as that molecule, so its rate is an upper limit. An H atom that splits off an arriving molecule on a metal is assumed not to return. The rate includes the wait for a molecule, so it can't exceed the collisions, and methods that all reach that limit may still differ on the barrier. Tunnelling, other conformers and a weakly bound molecule's free gliding are left out, so the spread isn't the whole error. These are single steps on an ideal face, and not rates of growth.", "celsius": [150, 250, 350], "pressures_Pa": {"precursor": 10, "inhibitor": 100}}, "surfaces": {"W(110)": {"is": "bare W(110)", "work_function_eV": {"r²SCAN+rVV10": 4.99}}, "SiO₂": {"is": "amorphous SiO₂ with 4.1 OH per nm²", "note": "This is one patch of 1.5 nm² of one glass, whose sites differ from each other and from other patches'. It has strained small rings, and hollows about 5 Å deep.", "slab's_band_edges_from_the_vacuum_eV": {"r²SCAN+rVV10": {"highest_filled": -8.15, "lowest_empty": -1.93}, "HSE06-D3(BJ)": {"highest_filled": -9.09, "lowest_empty": -1.75}}}}, "precursor_on_the_clean_surfaces": {"W(110)": {"cell": "1.13 nm², 64 atoms before the gas, 3×3 k-points and 510 eV", "whole_molecule": {"held_by": "4 bonds between its Hf and the face's W and 3 bonds between its Cl and the face's W", "shortest_distances_Å": {"its Hf to the face's W": 2.76, "its Cl to the face's W": 2.51}, "its_most_stretched_bond": "Hf–Cl, by 10%", "bader_charge_of_the_bound_molecule_e": -0.65, "binding_energy_eV": {"r²SCAN+rVV10": -3.09, "rev-vdW-DF2": -2.74, "optB88-vdW": -2.7, "spread": "0.39 eV (13%)"}, "vibrations": "calculated", "desorption": {"log10_prefactor_per_second_at_250_C": 17.4, "log10_rate_constant_per_second": {"r²SCAN+rVV10": [-18.1, -11.3, -6.7], "rev-vdW-DF2": [-14.0, -8.0, -3.9], "optB88-vdW": [-13.5, -7.6, -3.6], "spread": [4.6, 3.7, 3.1]}}}, "fastest_reaction_by_r²SCAN+rVV10_at_250_C": {"equation": "HfCl₄ → HfCl₃* + Cl*", "doubts": ["Some of these results are doubtful; see the notes after them."], "sort": "scission of its Hf–Cl bond", "lengths_at_its_top_Å": {"Hf–Cl, parting": 3.27}, "bader_charge_of_the_gas's_atoms_at_its_end_e": -1.16, "vibrations": "calculated", "log10_prefactor_per_second_at_250_C": 12.2, "notes_on_the_results": {"doubts": ["By r²SCAN+rVV10 at 250 °C its product mostly falls back, so its rate rests on the assumed further step, and would be higher if that is quicker, as when its parts move apart on the metal or one of them desorbs."]}}}, "SiO₂": {"cell": "1.45 nm², 101 atoms before the gas, 1×1 k-points and 540 eV", "whole_molecule": {"held_by": "2 bonds between its Hf and the face's O and 2 hydrogen bonds between its Cl and the face's H", "shortest_distances_Å": {"its Hf to the face's O": 2.32, "its Cl to the face's H": 2.36}, "its_most_stretched_bond": "Hf–Cl, by 6%", "bader_charge_of_the_bound_molecule_e": -0.04, "binding_energy_eV": {"r²SCAN+rVV10": -1.32, "rev-vdW-DF2": -1.03, "optB88-vdW": -1.28, "HSE06-D3(BJ)": -1.36, "ωB97M-V": -1.44, "spread": "0.41 eV (31%)"}, "vibrations": "calculated", "desorption": {"log10_prefactor_per_second_at_250_C": 17.4, "log10_rate_constant_per_second": {"r²SCAN+rVV10": [3.0, 5.7, 7.6], "rev-vdW-DF2": [6.4, 8.5, 9.9], "optB88-vdW": [3.5, 6.2, 8.0], "HSE06-D3(BJ)": [2.5, 5.4, 7.3], "ωB97M-V": [1.6, 4.6, 6.7], "spread": [4.8, 3.9, 3.2]}}}, "fastest_reaction_by_r²SCAN+rVV10_at_250_C": {"equation": "O–H* + HfCl₄ → O–HfCl₃* + HCl", "sort": "exchange of its Cl with the face's O–H", "lengths_at_its_top_Å": {"O–H, parting": 1.39, "H–Cl, forming": 1.43, "Hf–O, forming": 2.1}, "reaction_energy_with_the_by_product_in_the_gas_eV": {"r²SCAN+rVV10": -0.56, "rev-vdW-DF2": -0.43, "optB88-vdW": -0.59, "HSE06-D3(BJ)": -0.66, "ωB97M-V": -0.67, "spread": "0.24 eV (43%)"}, "desorption_barrier_of_the_by_product_eV": {"r²SCAN+rVV10": 0.5, "rev-vdW-DF2": 0.4, "optB88-vdW": 0.49, "HSE06-D3(BJ)": 0.43, "ωB97M-V": 0.49, "spread": "0.10 eV (20%)"}, "vibrations": "calculated", "log10_prefactor_per_second_at_250_C": 12.5}}}, "inhibitor_on_the_clean_surfaces": {"W(110)": {"cell": "1.13 nm², 64 atoms before the gas, 3×3 k-points and 510 eV", "whole_molecule": {"held_by": "4 bonds between its S and the face's W", "shortest_distances_Å": {"its S to the face's W": 2.42}, "bader_charge_of_the_bound_molecule_e": -0.51, "binding_energy_eV": {"r²SCAN+rVV10": -3.15, "rev-vdW-DF2": -2.73, "optB88-vdW": -2.54, "spread": "0.61 eV (19%)"}, "vibrations": "calculated", "desorption": {"log10_prefactor_per_second_at_250_C": 19.5, "log10_rate_constant_per_second": {"r²SCAN+rVV10": [-17.1, -10.1, -5.4], "rev-vdW-DF2": [-12.0, -6.0, -1.9], "optB88-vdW": [-9.8, -4.2, -0.4], "spread": [7.3, 5.9, 5.0]}}}, "fastest_reaction_by_r²SCAN+rVV10_at_250_C": {"equation": "ethanedithiol → C₂H₅S₂* + H*", "doubts": ["Some of these results are doubtful; see the notes after them."], "sort": "a reaction in which its S–H bond parts", "bader_charge_of_the_gas's_atoms_at_its_end_e": -1.37, "vibrations": "calculated", "notes_on_the_results": {"doubts": ["No barrier was found on the path to its product, so its rate is an upper limit."]}}, "other_reactions": [{"equation": "ethanedithiol → S* + C₂H₄* + S* + H* + H*, in which further bonds part too", "doubts": ["Some of these results are doubtful; see the notes after them."], "notes_on_the_results": {"doubts": ["One of its bonds parts where no saddle was located, so its saddle is that of another stage.", "Its saddle is very loose, or another motion's.", "Bonds other than its own changed too, and the energies include that.", "Its reaction energy is that of a lower form of the product, to which no way was calculated."]}}, {"equation": "ethanedithiol → C₂H₅S₂* + H*, by S–H scission"}]}, "SiO₂": {"cell": "1.45 nm², 101 atoms before the gas, 1×1 k-points and 540 eV", "whole_molecule": {"held_by": "2 hydrogen bonds between its S and the face's H", "shortest_distances_Å": {"its S to the face's H": 2.38}, "bader_charge_of_the_bound_molecule_e": 0.07, "binding_energy_eV": {"r²SCAN+rVV10": -0.89, "rev-vdW-DF2": -0.89, "optB88-vdW": -1.08, "HSE06-D3(BJ)": -1.02, "ωB97M-V": -0.88, "spread": "0.20 eV (22%)"}, "vibrations": "calculated", "desorption": {"log10_prefactor_per_second_at_250_C": 16.5, "log10_rate_constant_per_second": {"r²SCAN+rVV10": [7.2, 9.0, 10.2], "rev-vdW-DF2": [7.3, 9.1, 10.2], "optB88-vdW": [5.0, 7.2, 8.7], "HSE06-D3(BJ)": [5.7, 7.8, 9.1], "ωB97M-V": [7.4, 9.1, 10.3], "spread": [2.4, 1.9, 1.6]}}}, "fastest_reaction_by_r²SCAN+rVV10_at_250_C": {"equation": "OH* + ethanedithiol → C₂H₅S₂* + H₂O", "sort": "condensation of its S–H with the face's O–H group", "lengths_at_its_top_Å": {"S–H, parting": 1.97, "Si–O, parting": 1.79, "H–O, forming": 1.03, "Si–S, forming": 2.62}, "reaction_energy_with_the_by_product_in_the_gas_eV": {"r²SCAN+rVV10": 0.45, "rev-vdW-DF2": 0.38, "optB88-vdW": 0.34, "HSE06-D3(BJ)": 0.29, "ωB97M-V": 0.44, "spread": "0.16 eV (36%)"}, "the_same_with_the_product_settled_to_a_lower_form_which_the_rates_do_not_use_eV": {"r²SCAN+rVV10": 0.28, "rev-vdW-DF2": 0.23, "optB88-vdW": 0.15, "HSE06-D3(BJ)": 0.09, "ωB97M-V": 0.27, "spread": "0.19 eV (68%)"}, "desorption_barrier_of_the_by_product_eV": {"r²SCAN+rVV10": 0.68, "rev-vdW-DF2": 0.64, "optB88-vdW": 0.68, "HSE06-D3(BJ)": 0.65, "ωB97M-V": 0.61, "spread": "0.07 eV (10%)"}, "vibrations": "calculated", "log10_prefactor_per_second_at_250_C": 10.3}, "other_reactions": [{"equation": "ethanedithiol → C₂H₅S₂* + H*, by S–H scission, opening one of the face's Si–O bonds", "notes_on_the_results": {"doubts": ["At 250 °C its product mostly falls back."]}}]}}, "inhibitor_layers": {"W(110)": {"form": "a layer of C₂H₅S₂ from ethanedithiol, held by S–W bonds (ethanedithiol → C₂H₅S₂* + ½ H₂)", "molecules_in_the_cell": 5, "molecules_per_nm2": 3.4, "height_Å": 4.3, "bonds_to_the_face": {"S–W": {"for_each_molecule": 4.6, "mean_Å": 2.51}}, "share_of_the_face_hidden_from_above": 0.9, "widest_opening_from_above_Å": 2.0, "widest_opening_with_one_missing_Å": 2.7, "energy_of_adding_the_first_eV": {"r²SCAN+rVV10": -3.91, "rev-vdW-DF2": -3.56, "optB88-vdW": -3.42, "spread": "0.49 eV (13%)"}, "loss_by_heat": {"equation": "C₂H₅S₂* → C₂H₅S* + S*", "doubts": ["Some of these results are doubtful; see the notes after them."], "vibrations": "calculated and estimated", "log10_rate_of_crossing_its_top_per_molecule_per_second": {"r²SCAN+rVV10": [10.8, 11.3, 11.6], "rev-vdW-DF2": [10.9, 11.3, 11.6], "optB88-vdW": [10.6, 11.0, 11.4], "spread": [0.3, 0.3, 0.2]}, "notes_on_the_results": {"doubts": ["By r²SCAN+rVV10 at 250 °C its product mostly falls back, so its rate of crossing is an upper limit on its decomposing by this path.", "In C₂H₅S₂* → C₂H₅S* + S* nothing was followed to the gas. Its products lie where the path ended, which may be far above their lowest places. So the molecule may decompose nearly as fast as it crosses that top.", "Its molecules also rest on the face by a fully bonded N, O or S. Scissions at that atom weren't searched, so the layer may go far sooner than this."]}}, "notes_on_the_results": {"doubts": ["With one more molecule, other bonds changed as DFT relaxed it, so a denser layer of further products may form."]}}, "SiO₂": {"form": "a layer of C₂H₅S₂ and H from ethanedithiol, held by S–Si bonds, in which each molecule has opened one of the face's own bonds (ethanedithiol → C₂H₅S₂* + H*)", "doubts": ["Some of these results are doubtful; see the notes after them."], "molecules_in_the_cell": 5, "molecules_per_nm2": 3.4, "height_Å": 3.5, "bonds_to_the_face": {"S–Si": {"for_each_molecule": 1.0, "mean_Å": 2.12}}, "share_of_the_face_hidden_from_above": 0.87, "widest_opening_from_above_Å": 2.1, "widest_opening_with_one_missing_Å": 3.6, "face's_protons_left_in_the_cell": {"O–H": 10}, "energy_of_adding_the_first_eV": {"r²SCAN+rVV10": -1.3, "rev-vdW-DF2": -1.18, "optB88-vdW": -1.34, "HSE06-D3(BJ)": -1.42, "ωB97M-V": -1.28, "spread": "0.24 eV (18%)"}, "notes_on_the_results": {"doubts": ["By r²SCAN+rVV10 this form wouldn't be taken up in 100 s at 100 Pa and then stay for a second, between 100 and 300 °C, so the layer may not form.", "Its first molecule's energy is -1.30 eV in r²SCAN+rVV10, where the separate calculation of its reactions on the clean face gave -0.52, at another site or in another pose or cell."]}}}, "precursor_on_a_full_layer": {"SiO₂": "It wasn't calculated, since this layer isn't shown to stay at any of these temperatures, by any of the methods."}, "precursor_on_a_layer_with_one_molecule_missing": {"W(110)": {"note": "These take the layer as given, though r²SCAN+rVV10 doesn't show it to stay at 150 or 250 or 350 °C.", "cell": "1.48 nm², with 120 atoms in the slab and its layer, 2×2 k-points and a cutoff of 510 eV", "not_searched": ["No further reaction was searched, since in the learned potential the precursor reacts freely with the face itself."], "whole_molecule": {"held_by": "bonding of its Hf to the face's W, bonding of its Hf to an inhibitor's S and bonding of its Cl to the face's W", "shortest_distances_Å": {"its Hf to the face's W": 2.89, "its Hf to an inhibitor's S": 2.61}, "height_of_its_Hf_above_the_undisturbed_layer's_highest_heavy_atom_Å": -1.1, "bader_charge_of_the_bound_molecule_e": -0.69, "binding_energy_eV": {"r²SCAN+rVV10": -2.64, "rev-vdW-DF2": -2.33, "optB88-vdW": -2.3, "spread": "0.34 eV (13%)"}, "vibrations": "estimated", "desorption": {"log10_prefactor_per_second_at_250_C": 18.3, "log10_rate_constant_per_second": {"r²SCAN+rVV10": [-12.4, -6.5, -2.5], "rev-vdW-DF2": [-8.8, -3.6, -0.1], "optB88-vdW": [-8.4, -3.3, 0.2], "spread": [4.0, 3.2, 2.7]}}}, "fastest_reaction_by_r²SCAN+rVV10_at_250_C": {"equation": "HfCl₄ → HfCl₃* + Cl*", "doubts": ["Some of these results are doubtful; see the notes after them."], "sort": "scission of its Hf–Cl bond", "lengths_at_its_top_Å": {"Hf–Cl, parting": 3.23}, "vibrations": "from the clean face and estimated", "log10_prefactor_per_second_at_250_C": 13.1, "notes_on_the_results": {"doubts": ["By r²SCAN+rVV10 at 250 °C its product mostly falls back, so its rate rests on the assumed further step, and would be higher if that is quicker, as when its parts move apart on the metal or one of them desorbs.", "Its saddle wasn't followed down to the reactants and the products."]}}}, "SiO₂": "It wasn't calculated, since this layer isn't shown to stay at any of these temperatures, by any of the methods."}, "comparison": {"about": "These are calculated steps on ideal slabs, and no forecast of whether or where a film grows, even where the methods agree. A rule that we built on such steps called 22 of 50 published cases of selective deposition rightly (44%), where always saying “no selectivity” gets 25. What follows comes from the same states as the rates above. The precursor's uptake is how often an empty site gains it for at least a second. Where the bound molecule stays that long, every collision is assumed to count, less any that a calculated saddle before that state turns back. Otherwise it's the collisions times the chance of its likeliest reaction that leaves its central atom there. It has a range where a product can fall back or carry that atom off, or where the whole molecule, if it ignored its neighbours, would fill most sites but leaves within a second, as the further step that uses that state up takes a second or no time. Where r²SCAN+rVV10 has a by-product leave within that second, its calculated exit is the further step, and gives no range. By our own criterion the inhibitor stays where a lone molecule takes the layer's form within 100 s at 100 Pa, and then can't return to the gas within a second. A form that loses an H to a metal, or an acidic one to a bare metallic nitride's N or a metal's adsorbed O (whose hop to the metal is assumed), stays instead unless it's over 0.2 eV uphill in free energy, with that H adsorbed or gone as H₂ at 0.1 Pa, and always where we lack the H's energy. The layer is then taken to be complete, unless heat removes one of its molecules, or takes one over the top of a scission on a metal (other than a β hydrogen's), within a second, which may only thin it, and the precursor then has no rate. Nor has it where a form that wouldn't last crosses such a top, or loses one of two fragments other than H, sooner than it returns to the gas. Otherwise, where no form stays the surface is taken to be clean, though a few molecules may still break there, and where only another form does, whose layer wasn't calculated, the precursor has no rate. A layer is full by our own cut-off on what a further molecule gains, and a missing molecule's site is as it was before the inhibitor came. Further bonds, cross-links and reactions of a molecule's leftover ligands are left out, and only a few sorts of loss were searched. A form that has given off a by-product is assumed not to return, though on a hydroxylated oxide it might, by taking a neighbouring OH's proton.", "the_inhibitor's_fate": {"W(110)": {"note": "These leave out a possible way of decomposing, which wasn't searched.", "r²SCAN+rVV10": ["thins or decomposes", "thins or decomposes", "thins or decomposes"], "rev-vdW-DF2": ["thins or decomposes", "thins or decomposes", "thins or decomposes"], "optB88-vdW": ["thins or decomposes", "thins or decomposes", "thins or decomposes"]}, "SiO₂": {"r²SCAN+rVV10": ["doesn't stay by the paths that were found", "doesn't stay by the paths that were found", "doesn't stay by the paths that were found"], "rev-vdW-DF2": ["doesn't stay by the paths that were found", "doesn't stay by the paths that were found", "doesn't stay by the paths that were found"], "optB88-vdW": ["doesn't stay by the paths that were found", "doesn't stay by the paths that were found", "doesn't stay by the paths that were found"], "HSE06-D3(BJ)": ["doesn't stay by the paths that were found", "doesn't stay by the paths that were found", "doesn't stay by the paths that were found"], "ωB97M-V": ["doesn't stay by the paths that were found", "doesn't stay by the paths that were found", "doesn't stay by the paths that were found"]}}, "log10_of_the_precursor's_uptake_on_W(110)_over_that_on_SiO₂": {"without the inhibitor": {"r²SCAN+rVV10": [0.0, 0.0, 0.0], "rev-vdW-DF2": [0.1, 0.4, 1.0], "optB88-vdW": [0.0, 0.0, 0.1], "spread": [0.1, 0.4, 1.0]}}, "at_250_C": {"the inhibitor": "By r²SCAN+rVV10, on W(110) the inhibitor thins or decomposes, and on SiO₂ it doesn't stay by the paths that were found. On W(110) heat breaks up a better-held molecule of the layer in very roughly 10^-11 s (C₂H₅S₂* → C₂H₅S* + S*, -0.8 eV), though its fragments may rejoin. What that leaves can differ from the calculated gap. ", "without the inhibitor": "By r²SCAN+rVV10, on W(110) the precursor binds by 3.1 eV and stays, and is assumed to be taken up at every collision, which is an upper limit, as any barrier on its way in is left out. On SiO₂ the precursor is taken up by reacting (O–H* + HfCl₄ → O–HfCl₃* + HCl), at about 10^4 s⁻¹. Its calculated uptake is within tenfold on the two by all 3 methods. It's over 1 s⁻¹ on both by all 3 methods."}}}